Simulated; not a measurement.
{"series": "H going under Ni(111)", "what_changes": "the coverage", "about": "These values are gathered from the members' own records, and the series may have further members that aren't given here. A pair of members is compared in the methods that have both. The methods disagree on it if two put it in opposite orders, each by more than any stated margin, and it's otherwise too close to tell if one is within that margin. Signs are counted likewise. A percentage is null where the mean size is within the margin. Agreement between methods doesn't show that they're right.", "quantities": [{"quantity": "the shallow state's energy over that on the face, in eV", "methods_and_checks": ["Plane-wave PAW DFT in VASP 6.6.1, with its usual datasets at 450 eV. rev-vdW-DF2 made the structures, from the proposals of the learned potential PET-MAD. RPBE, BEEF-vdW and r²SCAN+rVV10 are single points on those, with all lengths scaled to each one's own lattice. The face is an ideal one, in a small cell with no other defect, and energies are electronic unless they say otherwise. The shallow zone is the first 2 to 3 Å under the face, and the deep one the next as many. The values are for one atom going under, while any others stay on the face. Our check against measurements, mostly quoted ones, had only lone atoms in pure metals, with no halogen and only two on a lattice site. It added the interstitials' zero-point energies. For the deepest H's energy against the enthalpy of solution in the bulk, in 14 cases (H), rev-vdW-DF2 was off by a mean 0.11 eV (24% of their mean size), and by 21% in the changes between them, which met our mark. The first figure is 42% in RPBE, 52% in BEEF-vdW and 23% in r²SCAN+rVV10. For the face's state against the deepest, beside the enthalpy of segregation, in 15 cases (C, S, Si and H), rev-vdW-DF2 was off by a mean 0.29 eV (23% of their mean size), and by 56% in the changes between them, which missed our mark. The first figure is 25% in RPBE, 25% in BEEF-vdW and 30% in r²SCAN+rVV10. Those on a lattice site were off by 0.70 eV (50%) and 0.75 eV (79%), against measurements that we had marked beforehand as weak. For the barriers against measured ones, most of which are of diffusion in the bulk and were set beside the inner hop's, in 15 cases (C, H, N and O), rev-vdW-DF2 was off by a mean 0.24 eV (18% of their mean size), and by 34% in the changes between them, which missed our mark. The first figure is 17% in RPBE, 19% in BEEF-vdW and 19% in r²SCAN+rVV10."], "members": [{"member": "2.1 on each nm²", "rev-vdW-DF2": 0.68, "RPBE": 0.64, "BEEF-vdW": 0.66, "r²SCAN+rVV10": 0.76}, {"member": "10.5 on each nm²", "rev-vdW-DF2": 0.59, "RPBE": 0.54, "BEEF-vdW": 0.56, "r²SCAN+rVV10": 0.63}, {"member": "14.7 on each nm²", "rev-vdW-DF2": 0.52, "RPBE": 0.47, "BEEF-vdW": 0.49, "r²SCAN+rVV10": 0.61}], "agreement": {"margin": 0.05, "all methods": {"on_each_member's_sign": {"agree": 3, "disagree": 0}, "on_each_pair's_order": {"agree": 2, "disagree": 0, "too_close_to_tell": 1}}, "RPBE against rev-vdW-DF2": {"on_each_member's_sign": {"agree": 3, "disagree": 0}, "on_each_pair's_order": {"agree": 3, "disagree": 0}, "mean_difference": -0.0467, "mean_absolute_difference_as_percent_of_the_mean_size": 7.8, "mean_absolute_difference_in_changes_between_members_as_percent_of_their_mean_size": 6.3}, "BEEF-vdW against rev-vdW-DF2": {"on_each_member's_sign": {"agree": 3, "disagree": 0}, "on_each_pair's_order": {"agree": 3, "disagree": 0}, "mean_difference": -0.0267, "mean_absolute_difference_as_percent_of_the_mean_size": 4.5, "mean_absolute_difference_in_changes_between_members_as_percent_of_their_mean_size": 6.3}, "r²SCAN+rVV10 against rev-vdW-DF2": {"on_each_member's_sign": {"agree": 3, "disagree": 0}, "on_each_pair's_order": {"agree": 2, "disagree": 0, "too_close_to_tell": 1}, "mean_difference": 0.07, "mean_absolute_difference_as_percent_of_the_mean_size": 11.7, "mean_absolute_difference_in_changes_between_members_as_percent_of_their_mean_size": 31.2}}}, {"quantity": "the deep state's energy over that on the face, in eV", "methods_and_checks": ["Plane-wave PAW DFT in VASP 6.6.1, with its usual datasets at 450 eV. rev-vdW-DF2 made the structures, from the proposals of the learned potential PET-MAD. RPBE, BEEF-vdW and r²SCAN+rVV10 are single points on those, with all lengths scaled to each one's own lattice. The face is an ideal one, in a small cell with no other defect, and energies are electronic unless they say otherwise. The shallow zone is the first 2 to 3 Å under the face, and the deep one the next as many. The values are for one atom going under, while any others stay on the face. Our check against measurements, mostly quoted ones, had only lone atoms in pure metals, with no halogen and only two on a lattice site. It added the interstitials' zero-point energies. For the deepest H's energy against the enthalpy of solution in the bulk, in 14 cases (H), rev-vdW-DF2 was off by a mean 0.11 eV (24% of their mean size), and by 21% in the changes between them, which met our mark. The first figure is 42% in RPBE, 52% in BEEF-vdW and 23% in r²SCAN+rVV10. For the face's state against the deepest, beside the enthalpy of segregation, in 15 cases (C, S, Si and H), rev-vdW-DF2 was off by a mean 0.29 eV (23% of their mean size), and by 56% in the changes between them, which missed our mark. The first figure is 25% in RPBE, 25% in BEEF-vdW and 30% in r²SCAN+rVV10. Those on a lattice site were off by 0.70 eV (50%) and 0.75 eV (79%), against measurements that we had marked beforehand as weak. For the barriers against measured ones, most of which are of diffusion in the bulk and were set beside the inner hop's, in 15 cases (C, H, N and O), rev-vdW-DF2 was off by a mean 0.24 eV (18% of their mean size), and by 34% in the changes between them, which missed our mark. The first figure is 17% in RPBE, 19% in BEEF-vdW and 19% in r²SCAN+rVV10."], "members": [{"member": "2.1 on each nm²", "rev-vdW-DF2": 0.71, "RPBE": 0.66, "BEEF-vdW": 0.68, "r²SCAN+rVV10": 0.75}, {"member": "10.5 on each nm²", "rev-vdW-DF2": 0.64, "RPBE": 0.6, "BEEF-vdW": 0.62, "r²SCAN+rVV10": 0.7}, {"member": "14.7 on each nm²", "rev-vdW-DF2": 0.61, "RPBE": 0.57, "BEEF-vdW": 0.58, "r²SCAN+rVV10": 0.73}], "agreement": {"margin": 0.05, "all methods": {"on_each_member's_sign": {"agree": 3, "disagree": 0}, "on_each_pair's_order": {"agree": 0, "disagree": 0, "too_close_to_tell": 3}}, "RPBE against rev-vdW-DF2": {"on_each_member's_sign": {"agree": 3, "disagree": 0}, "on_each_pair's_order": {"agree": 2, "disagree": 0, "too_close_to_tell": 1}, "mean_difference": -0.0433, "mean_absolute_difference_as_percent_of_the_mean_size": 6.6, "mean_absolute_difference_in_changes_between_members_as_percent_of_their_mean_size": 10.0}, "BEEF-vdW against rev-vdW-DF2": {"on_each_member's_sign": {"agree": 3, "disagree": 0}, "on_each_pair's_order": {"agree": 2, "disagree": 0, "too_close_to_tell": 1}, "mean_difference": -0.0267, "mean_absolute_difference_as_percent_of_the_mean_size": 4.1, "mean_absolute_difference_in_changes_between_members_as_percent_of_their_mean_size": 10.0}, "r²SCAN+rVV10 against rev-vdW-DF2": {"on_each_member's_sign": {"agree": 3, "disagree": 0}, "on_each_pair's_order": {"agree": 0, "disagree": 0, "too_close_to_tell": 3}, "mean_difference": 0.0733, "mean_absolute_difference_as_percent_of_the_mean_size": 11.2, "mean_absolute_difference_in_changes_between_members_as_percent_of_their_mean_size": 80.0}}}, {"quantity": "the barrier from the face to the shallow state, in eV", "methods_and_checks": ["Plane-wave PAW DFT in VASP 6.6.1, with its usual datasets at 450 eV. rev-vdW-DF2 made the structures, from the proposals of the learned potential PET-MAD. RPBE, BEEF-vdW and r²SCAN+rVV10 are single points on those, with all lengths scaled to each one's own lattice. The face is an ideal one, in a small cell with no other defect, and energies are electronic unless they say otherwise. The shallow zone is the first 2 to 3 Å under the face, and the deep one the next as many. The values are for one atom going under, while any others stay on the face. Our check against measurements, mostly quoted ones, had only lone atoms in pure metals, with no halogen and only two on a lattice site. It added the interstitials' zero-point energies. For the deepest H's energy against the enthalpy of solution in the bulk, in 14 cases (H), rev-vdW-DF2 was off by a mean 0.11 eV (24% of their mean size), and by 21% in the changes between them, which met our mark. The first figure is 42% in RPBE, 52% in BEEF-vdW and 23% in r²SCAN+rVV10. For the face's state against the deepest, beside the enthalpy of segregation, in 15 cases (C, S, Si and H), rev-vdW-DF2 was off by a mean 0.29 eV (23% of their mean size), and by 56% in the changes between them, which missed our mark. The first figure is 25% in RPBE, 25% in BEEF-vdW and 30% in r²SCAN+rVV10. Those on a lattice site were off by 0.70 eV (50%) and 0.75 eV (79%), against measurements that we had marked beforehand as weak. For the barriers against measured ones, most of which are of diffusion in the bulk and were set beside the inner hop's, in 15 cases (C, H, N and O), rev-vdW-DF2 was off by a mean 0.24 eV (18% of their mean size), and by 34% in the changes between them, which missed our mark. The first figure is 17% in RPBE, 19% in BEEF-vdW and 19% in r²SCAN+rVV10."], "members": [{"member": "2.1 on each nm²", "rev-vdW-DF2": 0.79, "RPBE": 0.73, "BEEF-vdW": 0.75, "r²SCAN+rVV10": 0.83}, {"member": "10.5 on each nm²", "rev-vdW-DF2": 0.82, "RPBE": 0.76, "BEEF-vdW": 0.78, "r²SCAN+rVV10": 0.86}, {"member": "14.7 on each nm²", "rev-vdW-DF2": 0.72, "RPBE": 0.63, "BEEF-vdW": 0.66, "r²SCAN+rVV10": 0.78}], "agreement": {"margin": 0.05, "all methods": {"on_each_member's_sign": {"agree": 3, "disagree": 0}, "on_each_pair's_order": {"agree": 1, "disagree": 0, "too_close_to_tell": 2}}, "RPBE against rev-vdW-DF2": {"on_each_member's_sign": {"agree": 3, "disagree": 0}, "on_each_pair's_order": {"agree": 2, "disagree": 0, "too_close_to_tell": 1}, "mean_difference": -0.07, "mean_absolute_difference_as_percent_of_the_mean_size": 9.0, "mean_absolute_difference_in_changes_between_members_as_percent_of_their_mean_size": 30.0}, "BEEF-vdW against rev-vdW-DF2": {"on_each_member's_sign": {"agree": 3, "disagree": 0}, "on_each_pair's_order": {"agree": 2, "disagree": 0, "too_close_to_tell": 1}, "mean_difference": -0.0467, "mean_absolute_difference_as_percent_of_the_mean_size": 6.0, "mean_absolute_difference_in_changes_between_members_as_percent_of_their_mean_size": 20.0}, "r²SCAN+rVV10 against rev-vdW-DF2": {"on_each_member's_sign": {"agree": 3, "disagree": 0}, "on_each_pair's_order": {"agree": 1, "disagree": 0, "too_close_to_tell": 2}, "mean_difference": 0.0467, "mean_absolute_difference_as_percent_of_the_mean_size": 6.0, "mean_absolute_difference_in_changes_between_members_as_percent_of_their_mean_size": 20.0}}}, {"quantity": "the barrier from the shallow state to the deep state, in eV", "methods_and_checks": ["Plane-wave PAW DFT in VASP 6.6.1, with its usual datasets at 450 eV. rev-vdW-DF2 made the structures, from the proposals of the learned potential PET-MAD. RPBE, BEEF-vdW and r²SCAN+rVV10 are single points on those, with all lengths scaled to each one's own lattice. The face is an ideal one, in a small cell with no other defect, and energies are electronic unless they say otherwise. The shallow zone is the first 2 to 3 Å under the face, and the deep one the next as many. The values are for one atom going under, while any others stay on the face. Our check against measurements, mostly quoted ones, had only lone atoms in pure metals, with no halogen and only two on a lattice site. It added the interstitials' zero-point energies. For the deepest H's energy against the enthalpy of solution in the bulk, in 14 cases (H), rev-vdW-DF2 was off by a mean 0.11 eV (24% of their mean size), and by 21% in the changes between them, which met our mark. The first figure is 42% in RPBE, 52% in BEEF-vdW and 23% in r²SCAN+rVV10. For the face's state against the deepest, beside the enthalpy of segregation, in 15 cases (C, S, Si and H), rev-vdW-DF2 was off by a mean 0.29 eV (23% of their mean size), and by 56% in the changes between them, which missed our mark. The first figure is 25% in RPBE, 25% in BEEF-vdW and 30% in r²SCAN+rVV10. Those on a lattice site were off by 0.70 eV (50%) and 0.75 eV (79%), against measurements that we had marked beforehand as weak. For the barriers against measured ones, most of which are of diffusion in the bulk and were set beside the inner hop's, in 15 cases (C, H, N and O), rev-vdW-DF2 was off by a mean 0.24 eV (18% of their mean size), and by 34% in the changes between them, which missed our mark. The first figure is 17% in RPBE, 19% in BEEF-vdW and 19% in r²SCAN+rVV10."], "members": [{"member": "2.1 on each nm²", "rev-vdW-DF2": 0.48, "RPBE": 0.46, "BEEF-vdW": 0.46, "r²SCAN+rVV10": 0.51}, {"member": "10.5 on each nm²", "rev-vdW-DF2": 0.49, "RPBE": 0.48, "BEEF-vdW": 0.47, "r²SCAN+rVV10": 0.53}, {"member": "14.7 on each nm²", "rev-vdW-DF2": 0.53, "RPBE": 0.51, "BEEF-vdW": 0.51, "r²SCAN+rVV10": 0.58}], "agreement": {"margin": 0.05, "all methods": {"on_each_member's_sign": {"agree": 3, "disagree": 0}, "on_each_pair's_order": {"agree": 0, "disagree": 0, "too_close_to_tell": 3}}, "RPBE against rev-vdW-DF2": {"on_each_member's_sign": {"agree": 3, "disagree": 0}, "on_each_pair's_order": {"agree": 0, "disagree": 0, "too_close_to_tell": 3}, "mean_difference": -0.0167, "mean_absolute_difference_as_percent_of_the_mean_size": 3.3, "mean_absolute_difference_in_changes_between_members_as_percent_of_their_mean_size": null}, "BEEF-vdW against rev-vdW-DF2": {"on_each_member's_sign": {"agree": 3, "disagree": 0}, "on_each_pair's_order": {"agree": 0, "disagree": 0, "too_close_to_tell": 3}, "mean_difference": -0.02, "mean_absolute_difference_as_percent_of_the_mean_size": 4.0, "mean_absolute_difference_in_changes_between_members_as_percent_of_their_mean_size": null}, "r²SCAN+rVV10 against rev-vdW-DF2": {"on_each_member's_sign": {"agree": 3, "disagree": 0}, "on_each_pair's_order": {"agree": 0, "disagree": 0, "too_close_to_tell": 3}, "mean_difference": 0.04, "mean_absolute_difference_as_percent_of_the_mean_size": 8.0, "mean_absolute_difference_in_changes_between_members_as_percent_of_their_mean_size": null}}}]}